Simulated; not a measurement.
{"formula": "Sr4Ge2Bi5", "space_group": "P2/m", "property": "relaxed structure and formation energy", "method": {"name": "r²SCAN+rVV10", "program": "dft"}, "notes": ["A learned potential took the relaxation's first steps, and DFT finished it. No distortion of lower symmetry was looked for, except any that an order of spins or orbitals brings, so the crystal may be unstable against one.", "The values with spin–orbit coupling rest on a further run, with no atom moved. All the others leave it out.", "The hull is built from a list of measured and predicted phases of these elements, in the same method. Most of those were relaxed by a learned potential and then loosely by DFT, which in a few left the potential's cell as it was.", "Without spin–orbit coupling, which lowers free atoms of Tl, Pb, Bi and Po, the cohesive energy is too high.", "The states at the Fermi level are averaged over about 0.1 eV.", "A label such as Sr1 counts that element's sites, in the structure's order.", "Our list of phases has no other structure of this formula, so none was compared."], "values": {"formation_energy_eV_per_atom": -0.691, "energy_above_hull_meV_per_atom": 69, "cohesive_energy_eV_per_atom": 3.29, "band_gap_eV": 0.0, "states_at_fermi_level_per_eV_per_atom": 0.41, "unenhanced_sommerfeld_coefficient_mJ_per_K2_per_mol_of_atoms": 0.96, "density_g_per_cm3": 7.23, "volume_Å3_per_atom": 32.15, "magnetic_order": "none", "formation_energy_with_spin_orbit_eV_per_atom": -0.696, "band_gap_with_spin_orbit_eV": 0.0, "states_at_fermi_level_with_spin_orbit_per_eV_per_atom": 0.4, "dimensions_of_bonding": 3, "is_polar": false, "nearest_neighbours_Å": {"Ge–Ge": 2.51, "Ge–Bi": 2.93, "Bi–Bi": 3.22, "Sr–Ge": 3.37}, "neighbours": {"Sr1": "4 Ge (2 at 3.37 and 2 at 3.38 Å) and 6 Bi (2 at 3.50, 2 at 3.57 and 2 at 3.61 Å)", "Sr2": "2 Ge at 3.41 Å and 8 Bi at 3.43 to 3.69 Å", "Ge": "1 Ge at 2.51 Å, 2 Bi at 2.93 and 2.94 Å and 6 Sr (2 at 3.37, 2 at 3.38 and 2 at 3.41 Å)", "Bi1": "4 Bi (2 at 3.22 and 2 at 3.30 Å) and 4 Sr at 3.43 Å", "Bi2": "1 Ge at 2.94 Å, 3 Bi (1 at 3.22, 1 at 3.39 and 1 at 3.51 Å) and 6 Sr (2 at 3.57, 2 at 3.61 and 2 at 3.67 Å)", "Bi3": "1 Ge at 2.93 Å, 3 Bi (1 at 3.30, 1 at 3.51 and 1 at 3.55 Å) and 6 Sr (2 at 3.50, 2 at 3.63 and 2 at 3.69 Å)"}, "lowest_mixture_of_other_formulas": [{"formula": "Sr2Bi3", "space_group": "Pnna", "share_of_atoms": 0.524, "formation_energy_eV_per_atom": -0.855, "structure_is_from": "the Materials Project"}, {"formula": "Sr11Bi10", "space_group": "I4/mmm", "share_of_atoms": 0.294, "formation_energy_eV_per_atom": -1.06, "structure_is_from": "the Materials Project"}, {"formula": "Ge", "share_of_atoms": 0.182}], "energy_above_that_mixture_meV_per_atom": 69}, "structure": {"cell": {"a": 7.906, "b": 4.648, "c": 9.674, "beta": 95.8}, "sites": [["Sr", "2m", 0.2626, 0, 0.5801], ["Sr", "2m", 0.2907, 0, 0.134], ["Ge", "2n", 0.4255, 0.5, 0.3792], ["Bi", "1b", 0, 0.5, 0], ["Bi", "2n", 0.0526, 0.5, 0.3342], ["Bi", "2n", 0.3551, 0.5, 0.8474]], "relaxed_in": "r²SCAN+rVV10", "before_relaxation": {"source": "a calculated one from the Alexandria database", "space_group": "P2/m", "cell": {"a": 7.934, "b": 4.669, "c": 9.966, "beta": 95.64}, "sites": [["Sr", "2m", 0.2596, 0, 0.58], ["Sr", "2m", 0.2923, 0, 0.1369], ["Ge", "2n", 0.4297, 0.5, 0.3781], ["Bi", "1b", 0, 0.5, 0], ["Bi", "2n", 0.0605, 0.5, 0.3312], ["Bi", "2n", 0.3555, 0.5, 0.8512]]}}, "notes_on_the_results": {"notes": ["The formation energy is relative to fcc Sr (ferromagnetic in r²SCAN+rVV10, unlike the real metal; the moments lower that metal by about 8 meV per Sr atom), diamond Ge and rhombohedral Bi.", "No moments survive from a start with parallel spins."], "on_the_method": {"known_error": "On compounds with a large volume per atom in our tests, it missed measured formation enthalpies by 0.06 eV per atom and volumes by 1.7% on average. Its competing phases and elements may have used any of our builds. Put on one zero, their energies agreed within 0.13 meV per atom in nine of ten, but about one magnetic run in fifty ended in another state."}}, "run_times": {"relaxation_and_ground_state": ["The learned potential PET-MAD, first guess at the structure, which DFT may not use (11 atoms): 11 s on 4 vCPUs (AMD EPYC).", "r²SCAN+rVV10 single point (11 atoms, 32 k-points, spin-polarised): 20 s on 4 vCPUs (AMD EPYC).", "r²SCAN+rVV10 single point, 3 runs (11 atoms): from 6 s (96 k-points, light settings) to 12 s (252 k-points) on 16 vCPUs (AMD EPYC), summing to 29 s.", "r²SCAN+rVV10 relaxation, 2 runs (11 atoms): 21 s (120 k-points, 8 steps) and 28 s (252 k-points, 6 steps) on 16 vCPUs (AMD EPYC).", "r²SCAN+rVV10 single point with band energies (11 atoms, 120 k-points, bands at 189 k-points): 21 s on 16 vCPUs (AMD EPYC).", "r²SCAN+rVV10 single point with density of states (11 atoms, 72 k-points, 576-point k-mesh for the density of states): 14 s on 16 vCPUs (AMD EPYC).", "r²SCAN+rVV10+SOC single point with density of states (11 atoms, 72 k-points, 576-point k-mesh for the density of states): 66 s on 16 vCPUs (AMD EPYC).", "Together these used 50 vCPU-minutes."]}}